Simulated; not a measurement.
{"material": "amorphous B₂Hf₂O₇ on GaP", "family": "amorphous insulators on silicon, germanium and other cubic channels", "design": {"channel": "GaP", "host": "Hf", "guest": "B", "share": 0.5, "nitrogen": 0}, "what": "one periodic stack of amorphous B₂Hf₂O₇ and GaP(001), with two interfaces", "formula": "Ga48Hf24B24O96P40", "method": "A stack is periodic, with two abrupt interfaces on GaP(001), and has no native oxide, interlayer, hydrogen or fixed charge. Both of the channel's faces end in Ga. The insulator has just enough extra anions to take the electrons of the faces' cut bonds. The insulator was melted and quenched between the faces by the learned potential PET-MAD, with every mass set to 25 u, under restraints that keep the channel whole, its back bonds free of anions, the anions apart and the film unpolarised. Then r²SCAN relaxed it for up to about eight steps at one k-point, with the channel's inner planes held, and lined up the two sides by the potentials at their atoms. The insulator's edges are medians over 6 cells of the glass alone, which PET-MAD quenched and r²SCAN relaxed. They are from PBE0 with 1/ε∞ of exact exchange, in one snapshot of PET-MAD's zero-point and 300 K vibrations. The channel's edges are HSE06's at r²SCAN's lattice, with the valence edge raised as spin–orbit coupling raises r²SCAN's. The code is our DFT code, but for the channel's lattice and spin–orbit shift and the glass's ε∞, which are VASP's.", "check_against_measurements": {"summary": "This method failed its check, against internal photoemission from one group on 12 channels and photoemission from seven groups on silicon. Between channels, a change in the insulator's conduction edge over the channel's valence edge was 0.68 eV off (root mean square), where 0.5 was allowed and predicting no change gives 0.70. A change of insulator was 0.69 eV off for electrons, against 0.64, and 0.87 for holes, against 0.92. Without silica, both were about twice as far off as predicting no change. Against internal photoemission, the conduction edges of insulators other than silica lay 0.5 eV too low on silicon, on average, and 0.5 eV too high on germanium. Barriers for holes were 0.7 eV too high on average, and Al₂O₃'s and HfO₂'s on silicon 0.9 to 2.3 eV too high. Nine of the alloy channels weren't compared, SiGe among them. The channel's gap, which the barrier for electrons subtracts, is unchecked, as are the density, the permittivity and the bonds.", "properties": {}}, "caveats": ["The potential feels no long-range field, and it sets where the ions near the interface end up, and so the interface's dipole. Melting eight pairs again in r²SCAN moved their mean barriers by up to 0.7 eV, and the standard errors leave that out.", "A stack has a gap if r²SCAN gives it over 0.3 eV at its one k-point. The others are averaged in, and the mean is unsound if they are the majority.", "By our own rule, a cell is partly crystallised if its cations' strongest Bragg peak is over half a perfect crystal's. Glassy ones have 0.15 to 0.4 of it, and some lie between.", "The hybrid's gaps of these glasses can miss those of real films by about 2 eV either way. Silica's is 9.9 eV against a measured 8.9 (Afanas'ev and Stesmans, 2000)."], "this_stack": {"electron_barrier_ev": 2.916, "hole_barrier_ev": 2.169, "r2scan_gap_at_one_k_point_ev": 2.267}, "mean_of_all_stacks": {"electron_barrier_ev": 2.254, "hole_barrier_ev": 2.831, "percent_with_a_gap": 100.0}, "partly_crystallised": false, "strongest_bragg_peak_of_the_cations": 0.167, "mean_atom_of_the_channel_faces": {"bonds_to_insulator_anions": 2.0, "bonds_to_insulator_cations": 0.25, "bonds_along_the_face": 0.0, "share_with_under_four_bonds": 0.0}, "largest_force_left_ev_angstrom": 0.178, "quench_ps": 13.8, "structure_from_learned_potential": {"lattice_angstrom": [[10.9, 0.0, 0.0], [0.0, 10.9, 0.0], [0.0, 0.0, 33.499]], "sites_fractional": [["Ga", 0.9928, 0.0053, 0.4054], ["Ga", 0.2421, 0.2189, 0.4118], ["Ga", 0.9861, 0.4788, 0.4028], ["Ga", 0.2589, 0.7664, 0.4094], ["Ga", 0.4879, 0.9601, 0.4175], ["Ga", 0.7463, 0.2495, 0.3971], ["Ga", 0.5027, 0.5091, 0.4044], ["Ga", 0.7402, 0.7432, 0.4068], ["P", 0.1312, 0.3636, 0.3684], ["P", 0.3827, 0.1111, 0.3719], ["P", 0.1153, 0.8671, 0.3682], ["P", 0.3638, 0.6235, 0.3679], ["P", 0.6116, 0.3721, 0.3637], ["P", 0.8675, 0.1156, 0.3614], ["P", 0.6174, 0.8681, 0.3669], ["P", 0.8713, 0.6208, 0.3661], ["Ga", 0.0016, 0.2481, 0.3253], ["Ga", 0.2484, 0.9982, 0.3284], ["Ga", 0.9966, 0.7446, 0.3256], ["Ga", 0.2445, 0.4949, 0.3263], ["Ga", 0.49, 0.2386, 0.3259], ["Ga", 0.7392, 0.9903, 0.3244], ["Ga", 0.4962, 0.7457, 0.3258], ["Ga", 0.747, 0.4987, 0.3248], ["P", 0.125, 0.125, 0.2847], ["P", 0.375, 0.375, 0.2847], ["P", 0.125, 0.625, 0.2847], ["P", 0.375, 0.875, 0.2847], ["P", 0.625, 0.125, 0.2847], ["P", 0.875, 0.375, 0.2847], ["P", 0.625, 0.625, 0.2847], ["P", 0.875, 0.875, 0.2847], ["Ga", 0.0, 0.0, 0.244], ["Ga", 0.25, 0.25, 0.244], ["Ga", 0.0, 0.5, 0.244], ["Ga", 0.25, 0.75, 0.244], ["Ga", 0.5, 0.0, 0.244], ["Ga", 0.75, 0.25, 0.244], ["Ga", 0.5, 0.5, 0.244], ["Ga", 0.75, 0.75, 0.244], ["P", 0.125, 0.375, 0.2034], ["P", 0.375, 0.125, 0.2034], ["P", 0.125, 0.875, 0.2034], ["P", 0.375, 0.625, 0.2034], ["P", 0.625, 0.375, 0.2034], ["P", 0.875, 0.125, 0.2034], ["P", 0.625, 0.875, 0.2034], ["P", 0.875, 0.625, 0.2034], ["Ga", 0.0, 0.25, 0.1627], ["Ga", 0.25, 0.0, 0.1627], ["Ga", 0.0, 0.75, 0.1627], ["Ga", 0.25, 0.5, 0.1627], ["Ga", 0.5, 0.25, 0.1627], ["Ga", 0.75, 0.0, 0.1627], ["Ga", 0.5, 0.75, 0.1627], ["Ga", 0.75, 0.5, 0.1627], ["P", 0.125, 0.125, 0.122], ["P", 0.375, 0.375, 0.122], ["P", 0.125, 0.625, 0.122], ["P", 0.375, 0.875, 0.122], ["P", 0.625, 0.125, 0.122], ["P", 0.875, 0.375, 0.122], ["P", 0.625, 0.625, 0.122], ["P", 0.875, 0.875, 0.122], ["Ga", 0.0103, 0.994, 0.0824], ["Ga", 0.2495, 0.2538, 0.0779], ["Ga", 0.0081, 0.496, 0.0772], ["Ga", 0.2482, 0.7493, 0.079], ["Ga", 0.4957, 0.0004, 0.084], ["Ga", 0.7583, 0.2482, 0.0843], ["Ga", 0.5012, 0.4939, 0.0831], ["Ga", 0.7569, 0.7433, 0.0841], ["P", 0.1248, 0.3662, 0.03], ["P", 0.3845, 0.1231, 0.04], ["P", 0.128, 0.8791, 0.0353], ["P", 0.372, 0.6089, 0.0406], ["P", 0.6306, 0.3678, 0.0464], ["P", 0.892, 0.1284, 0.0457], ["P", 0.6197, 0.8652, 0.0484], ["P", 0.8827, 0.6356, 0.04], ["Ga", 0.0106, 0.205, 0.9895], ["Ga", 0.2517, 0.0193, 0.9968], ["Ga", 0.9653, 0.7883, 0.9961], ["Ga", 0.2596, 0.4961, 0.9904], ["Ga", 0.5542, 0.2055, 0.0058], ["Ga", 0.7531, 0.9968, 0.0191], ["Ga", 0.518, 0.7226, 0.0098], ["Ga", 0.748, 0.5032, 0.0088], ["Hf", 0.7653, 0.317, 0.9301], ["O", 0.1912, 0.7325, 0.9076], ["O", 0.4692, 0.3809, 0.8372], ["O", 0.2825, 0.5377, 0.6017], ["O", 0.8608, 0.1692, 0.6571], ["Hf", 0.119, 0.1087, 0.4832], ["O", 0.6372, 0.6158, 0.9826], ["O", 0.6224, 0.85, 0.6611], ["B", 0.1509, 0.584, 0.7015], ["O", 0.174, 0.6253, 0.9719], ["B", 0.4165, 0.0335, 0.6029], ["O", 0.2881, 0.7361, 0.7805], ["B", 0.8752, 0.5986, 0.8409], ["O", 0.6116, 0.0978, 0.8155], ["O", 0.1876, 0.7022, 0.4582], ["O", 0.8729, 0.9038, 0.8948], ["O", 0.983, 0.2436, 0.7699], ["O", 0.5759, 0.4569, 0.694], ["O", 0.7482, 0.9859, 0.585], ["O", 0.8681, 0.3625, 0.4217], ["B", 0.0697, 0.6508, 0.4672], ["Hf", 0.6498, 0.4459, 0.8446], ["B", 0.1939, 0.5956, 0.5788], ["Hf", 0.762, 0.1552, 0.8397], ["O", 0.5856, 0.8896, 0.7286], ["O", 0.4085, 0.8797, 0.6751], ["O", 0.3842, 0.2492, 0.9161], ["O", 0.7908, 0.8083, 0.4542], ["O", 0.7084, 0.5715, 0.4874], ["O", 0.289, 0.3767, 0.6509], ["O", 0.5675, 0.5029, 0.79], ["O", 0.826, 0.986, 0.8187], ["O", 0.3475, 0.1336, 0.6102], ["O", 0.9332, 0.8504, 0.7755], ["O", 0.5219, 0.247, 0.684], ["Hf", 0.1028, 0.7908, 0.7645], ["O", 0.3414, 0.9824, 0.9508], ["O", 0.2214, 0.6837, 0.5511], ["B", 0.9238, 0.9596, 0.7937], ["O", 0.4353, 0.8116, 0.5213], ["Hf", 0.2612, 0.798, 0.5074], ["O", 0.1879, 0.5669, 0.6633], ["O", 0.8948, 0.1633, 0.9509], ["O", 0.8426, 0.9039, 0.9814], ["O", 0.7847, 0.056, 0.7456], ["O", 0.7758, 0.1957, 0.4503], ["B", 0.9949, 0.1625, 0.8003], ["O", 0.682, 0.6814, 0.9143], ["O", 0.115, 0.1082, 0.4196], ["O", 0.4601, 0.6712, 0.7304], ["O", 0.6271, 0.6241, 0.4233], ["Hf", 0.6544, 0.9612, 0.7809], ["O", 0.4428, 0.9258, 0.7858], ["O", 0.1494, 0.8481, 0.8304], ["O", 0.3968, 0.9584, 0.5705], ["O", 0.7974, 0.4902, 0.7456], ["O", 0.9234, 0.7045, 0.8573], ["Hf", 0.035, 0.3646, 0.8601], ["O", 0.3522, 0.9969, 0.8725], ["O", 0.3634, 0.8626, 0.4385], ["O", 0.0624, 0.1966, 0.5334], ["O", 0.304, 0.5485, 0.8438], ["B", 0.697, 0.8968, 0.5621], ["O", 0.0051, 0.7055, 0.4968], ["O", 0.6568, 0.8205, 0.8187], ["O", 0.6063, 0.0061, 0.4522], ["Hf", 0.461, 0.8942, 0.9119], ["O", 0.8237, 0.6213, 0.5612], ["Hf", 0.9168, 0.4823, 0.5815], ["B", 0.8466, 0.2417, 0.6245], ["B", 0.1769, 0.0351, 0.7145], ["O", 0.1581, 0.1372, 0.9688], ["O", 0.055, 0.0573, 0.7097], ["B", 0.6159, 0.6803, 0.9469], ["O", 0.7548, 0.8622, 0.5263], ["O", 0.5115, 0.7568, 0.9542], ["O", 0.9706, 0.2662, 0.4766], ["B", 0.4745, 0.8711, 0.5541], ["Hf", 0.7417, 0.7881, 0.868], ["O", 0.7482, 0.6049, 0.8419], ["Hf", 0.9953, 0.4461, 0.7652], ["Hf", 0.7898, 0.0157, 0.9329], ["O", 0.6392, 0.9253, 0.9056], ["O", 0.6607, 0.0889, 0.9822], ["O", 0.1954, 0.2501, 0.8712], ["O", 0.9289, 0.4947, 0.8272], ["Hf", 0.3387, 0.8556, 0.8286], ["O", 0.264, 0.1144, 0.7002], ["O", 0.7814, 0.1001, 0.5257], ["O", 0.7248, 0.155, 0.8975], ["O", 0.9481, 0.0053, 0.4592], ["B", 0.4304, 0.3282, 0.9435], ["B", 0.2533, 0.4903, 0.6388], ["O", 0.142, 0.4872, 0.7291], ["O", 0.9229, 0.3537, 0.7128], ["Hf", 0.6124, 0.5805, 0.734], ["B", 0.7843, 0.0936, 0.5664], ["B", 0.6007, 0.3346, 0.6957], ["O", 0.8275, 0.3949, 0.9785], ["O", 0.9604, 0.194, 0.8384], ["B", 0.512, 0.9101, 0.6547], ["O", 0.1262, 0.7014, 0.713], ["O", 0.0206, 0.0418, 0.7917], ["B", 0.4633, 0.4312, 0.7987], ["B", 0.646, 0.8185, 0.6995], ["O", 0.128, 0.4004, 0.8061], ["O", 0.1031, 0.9973, 0.8997], ["O", 0.5344, 0.3106, 0.9642], ["O", 0.372, 0.4245, 0.7725], ["Hf", 0.3562, 0.2164, 0.6623], ["O", 0.6389, 0.4144, 0.9015], ["O", 0.2158, 0.9291, 0.7355], ["O", 0.5105, 0.0075, 0.6291], ["O", 0.0183, 0.7515, 0.9454], ["Hf", 0.9021, 0.1532, 0.7139], ["O", 0.1856, 0.9564, 0.5058], ["O", 0.8652, 0.3674, 0.6248], ["O", 0.7428, 0.3201, 0.8197], ["O", 0.5868, 0.8464, 0.5709], ["O", 0.7157, 0.3045, 0.712], ["O", 0.4389, 0.7754, 0.8697], ["O", 0.0666, 0.6225, 0.7843], ["Hf", 0.3022, 0.4066, 0.8819], ["B", 0.8062, 0.3893, 0.7213], ["O", 0.8143, 0.1945, 0.5877], ["Hf", 0.7683, 0.9958, 0.4772], ["O", 0.7097, 0.7193, 0.7118], ["B", 0.9857, 0.2808, 0.5188], ["Hf", 0.2432, 0.5451, 0.7897], ["B", 0.872, 0.277, 0.4524], ["O", 0.0761, 0.5567, 0.5852], ["Hf", 0.0555, 0.8333, 0.8822], ["Hf", 0.396, 0.839, 0.7329], ["Hf", 0.2408, 0.1055, 0.9073], ["B", 0.6224, 0.5553, 0.4595], ["O", 0.139, 0.4615, 0.8964], ["O", 0.8909, 0.367, 0.8949], ["O", 0.0294, 0.5505, 0.4487], ["O", 0.2528, 0.2209, 0.4659], ["O", 0.3586, 0.4377, 0.946], ["O", 0.9311, 0.378, 0.5353], ["B", 0.1343, 0.695, 0.9415], ["O", 0.527, 0.4742, 0.4578], ["Hf", 0.8235, 0.6968, 0.5078]]}, "structure_after_r2scan": {"lattice_angstrom": [[10.9, 0.0, 0.0], [0.0, 10.9, 0.0], [0.0, 0.0, 33.499]], "sites_fractional": [["Ga", 0.0002, 0.0113, 0.4063], ["Ga", 0.2449, 0.2302, 0.4088], ["Ga", 0.9952, 0.4891, 0.4014], ["Ga", 0.2688, 0.7738, 0.4102], ["Ga", 0.497, 0.9739, 0.4149], ["Ga", 0.752, 0.2584, 0.3973], ["Ga", 0.5073, 0.5145, 0.4042], ["Ga", 0.7424, 0.7529, 0.4057], ["P", 0.1308, 0.3667, 0.3659], ["P", 0.3846, 0.1166, 0.3705], ["P", 0.1207, 0.8712, 0.3689], ["P", 0.3661, 0.627, 0.3681], ["P", 0.6145, 0.3764, 0.3636], ["P", 0.8696, 0.1188, 0.3622], ["P", 0.6184, 0.8726, 0.3652], ["P", 0.8742, 0.6278, 0.3661], ["Ga", 0.0017, 0.2483, 0.3249], ["Ga", 0.2503, 0.0006, 0.3282], ["Ga", 0.001, 0.7488, 0.3258], ["Ga", 0.2469, 0.498, 0.3259], ["Ga", 0.4936, 0.2419, 0.3255], ["Ga", 0.7424, 0.994, 0.3242], ["Ga", 0.4971, 0.7464, 0.3255], ["Ga", 0.7504, 0.5021, 0.3252], ["P", 0.125, 0.125, 0.2847], ["P", 0.375, 0.375, 0.2847], ["P", 0.125, 0.625, 0.2847], ["P", 0.375, 0.875, 0.2847], ["P", 0.625, 0.125, 0.2847], ["P", 0.875, 0.375, 0.2847], ["P", 0.625, 0.625, 0.2847], ["P", 0.875, 0.875, 0.2847], ["Ga", 0.0, 0.0, 0.244], ["Ga", 0.25, 0.25, 0.244], ["Ga", 0.0, 0.5, 0.244], ["Ga", 0.25, 0.75, 0.244], ["Ga", 0.5, 0.0, 0.244], ["Ga", 0.75, 0.25, 0.244], ["Ga", 0.5, 0.5, 0.244], ["Ga", 0.75, 0.75, 0.244], ["P", 0.125, 0.375, 0.2034], ["P", 0.375, 0.125, 0.2034], ["P", 0.125, 0.875, 0.2034], ["P", 0.375, 0.625, 0.2034], ["P", 0.625, 0.375, 0.2034], ["P", 0.875, 0.125, 0.2034], ["P", 0.625, 0.875, 0.2034], ["P", 0.875, 0.625, 0.2034], ["Ga", 0.0, 0.25, 0.1627], ["Ga", 0.25, 0.0, 0.1627], ["Ga", 0.0, 0.75, 0.1627], ["Ga", 0.25, 0.5, 0.1627], ["Ga", 0.5, 0.25, 0.1627], ["Ga", 0.75, 0.0, 0.1627], ["Ga", 0.5, 0.75, 0.1627], ["Ga", 0.75, 0.5, 0.1627], ["P", 0.125, 0.125, 0.122], ["P", 0.375, 0.375, 0.122], ["P", 0.125, 0.625, 0.122], ["P", 0.375, 0.875, 0.122], ["P", 0.625, 0.125, 0.122], ["P", 0.875, 0.375, 0.122], ["P", 0.625, 0.625, 0.122], ["P", 0.875, 0.875, 0.122], ["Ga", 0.0053, 0.9986, 0.0818], ["Ga", 0.247, 0.2582, 0.0777], ["Ga", 0.0031, 0.5015, 0.077], ["Ga", 0.2447, 0.7546, 0.0786], ["Ga", 0.4929, 0.0018, 0.0838], ["Ga", 0.7548, 0.2527, 0.0839], ["Ga", 0.4993, 0.4955, 0.0821], ["Ga", 0.7522, 0.7486, 0.0831], ["P", 0.1204, 0.3774, 0.0301], ["P", 0.3798, 0.1249, 0.0411], ["P", 0.1214, 0.8866, 0.0341], ["P", 0.3705, 0.6169, 0.0404], ["P", 0.6321, 0.374, 0.0445], ["P", 0.886, 0.1337, 0.0447], ["P", 0.6168, 0.8717, 0.0458], ["P", 0.8787, 0.6445, 0.038], ["Ga", 0.0008, 0.2204, 0.9898], ["Ga", 0.242, 0.0326, 0.9963], ["Ga", 0.957, 0.8018, 0.9937], ["Ga", 0.2442, 0.5224, 0.9911], ["Ga", 0.5416, 0.2167, 0.0053], ["Ga", 0.744, 0.0093, 0.0155], ["Ga", 0.5162, 0.7273, 0.0073], ["Ga", 0.7488, 0.5095, 0.0057], ["Hf", 0.7805, 0.3274, 0.9287], ["O", 0.1903, 0.7714, 0.9078], ["O", 0.4548, 0.4253, 0.8507], ["O", 0.3107, 0.5657, 0.5993], ["O", 0.8745, 0.2005, 0.6488], ["Hf", 0.132, 0.1245, 0.4819], ["O", 0.6357, 0.625, 0.9779], ["O", 0.6105, 0.8511, 0.6606], ["B", 0.1912, 0.6104, 0.7013], ["O", 0.1705, 0.6587, 0.9716], ["B", 0.4177, 0.0441, 0.6008], ["O", 0.277, 0.7608, 0.7862], ["B", 0.8668, 0.6278, 0.8363], ["O", 0.5979, 0.1379, 0.8049], ["O", 0.2043, 0.7279, 0.4609], ["O", 0.8571, 0.9241, 0.8895], ["O", 0.9432, 0.2756, 0.7643], ["O", 0.5483, 0.4524, 0.7078], ["O", 0.7908, 0.014, 0.5827], ["O", 0.8733, 0.3798, 0.4213], ["B", 0.0949, 0.6566, 0.4624], ["Hf", 0.6323, 0.4913, 0.8619], ["B", 0.2277, 0.6317, 0.5767], ["Hf", 0.7388, 0.1956, 0.8351], ["O", 0.5702, 0.887, 0.7282], ["O", 0.3963, 0.8706, 0.6737], ["O", 0.3615, 0.2721, 0.9181], ["O", 0.7938, 0.8265, 0.4514], ["O", 0.7146, 0.5881, 0.4859], ["O", 0.3061, 0.3959, 0.6453], ["O", 0.5527, 0.5439, 0.8032], ["O", 0.8132, 0.0406, 0.8075], ["O", 0.355, 0.1504, 0.6039], ["O", 0.932, 0.8916, 0.7728], ["O", 0.5237, 0.2525, 0.6805], ["Hf", 0.1004, 0.8214, 0.7669], ["O", 0.3276, 0.9973, 0.9499], ["O", 0.2621, 0.714, 0.5475], ["B", 0.9201, 0.0031, 0.7893], ["O", 0.4839, 0.843, 0.5162], ["Hf", 0.3044, 0.8287, 0.5041], ["O", 0.2318, 0.5955, 0.6634], ["O", 0.8924, 0.174, 0.9487], ["O", 0.834, 0.9174, 0.9777], ["O", 0.7644, 0.0765, 0.7325], ["O", 0.7901, 0.2103, 0.4497], ["B", 0.9716, 0.2027, 0.7958], ["O", 0.6432, 0.6692, 0.9053], ["O", 0.1219, 0.1173, 0.4181], ["O", 0.4367, 0.6702, 0.7378], ["O", 0.6303, 0.6325, 0.4215], ["Hf", 0.6461, 0.9953, 0.7733], ["O", 0.4275, 0.9498, 0.7816], ["O", 0.1351, 0.8817, 0.8281], ["O", 0.4113, 0.9683, 0.5675], ["O", 0.7818, 0.5025, 0.7442], ["O", 0.9157, 0.7328, 0.8527], ["Hf", 0.0193, 0.4012, 0.8554], ["O", 0.3418, 0.0221, 0.8735], ["O", 0.3789, 0.871, 0.4381], ["O", 0.0838, 0.2212, 0.5312], ["O", 0.2712, 0.5687, 0.8416], ["B", 0.7298, 0.9276, 0.5608], ["O", 0.002, 0.6892, 0.4866], ["O", 0.6604, 0.8639, 0.8164], ["O", 0.6195, 0.0309, 0.4458], ["Hf", 0.4428, 0.9042, 0.9116], ["O", 0.8428, 0.6467, 0.5581], ["Hf", 0.9532, 0.5201, 0.5772], ["B", 0.8721, 0.2747, 0.6166], ["B", 0.1673, 0.062, 0.7114], ["O", 0.1488, 0.1523, 0.9686], ["O", 0.0471, 0.0938, 0.7071], ["B", 0.5956, 0.6784, 0.9421], ["O", 0.7786, 0.8853, 0.5247], ["O", 0.4953, 0.7569, 0.9513], ["O", 0.9838, 0.286, 0.475], ["B", 0.5062, 0.8983, 0.5515], ["Hf", 0.7245, 0.8076, 0.8653], ["O", 0.7407, 0.6319, 0.8389], ["Hf", 0.9874, 0.4788, 0.7585], ["Hf", 0.7778, 0.0311, 0.9298], ["O", 0.6244, 0.9324, 0.9072], ["O", 0.652, 0.1077, 0.9789], ["O", 0.1741, 0.2789, 0.8716], ["O", 0.9207, 0.527, 0.821], ["Hf", 0.3307, 0.8921, 0.8267], ["O", 0.2583, 0.1312, 0.6936], ["O", 0.7739, 0.1237, 0.5226], ["O", 0.7242, 0.1706, 0.8936], ["O", 0.9585, 0.0191, 0.4604], ["B", 0.3908, 0.3516, 0.9477], ["B", 0.2822, 0.5158, 0.6363], ["O", 0.1511, 0.5126, 0.7251], ["O", 0.9204, 0.395, 0.7048], ["Hf", 0.5937, 0.5849, 0.7433], ["B", 0.8033, 0.1236, 0.5622], ["B", 0.5927, 0.3412, 0.697], ["O", 0.8406, 0.3999, 0.9789], ["O", 0.9357, 0.2383, 0.8335], ["B", 0.4992, 0.9097, 0.655], ["O", 0.1946, 0.7279, 0.717], ["O", 0.016, 0.0862, 0.7896], ["B", 0.4544, 0.4663, 0.8106], ["B", 0.6279, 0.8144, 0.6992], ["O", 0.1121, 0.4238, 0.7991], ["O", 0.0862, 0.0243, 0.8972], ["O", 0.4636, 0.3374, 0.9786], ["O", 0.3734, 0.4385, 0.7821], ["Hf", 0.3586, 0.2295, 0.6572], ["O", 0.6279, 0.4126, 0.9152], ["O", 0.2004, 0.9576, 0.7339], ["O", 0.4935, 0.0142, 0.6321], ["O", 0.0084, 0.7702, 0.942], ["Hf", 0.8893, 0.1834, 0.7069], ["O", 0.2111, 0.9772, 0.503], ["O", 0.902, 0.3975, 0.6172], ["O", 0.7078, 0.368, 0.8299], ["O", 0.6154, 0.8924, 0.5716], ["O", 0.7202, 0.325, 0.7028], ["O", 0.4337, 0.8015, 0.8647], ["O", 0.0491, 0.6519, 0.7744], ["Hf", 0.2788, 0.4339, 0.8833], ["B", 0.8019, 0.4159, 0.7155], ["O", 0.8383, 0.2307, 0.5792], ["Hf", 0.7756, 0.0156, 0.4752], ["O", 0.6843, 0.7109, 0.7113], ["B", 0.0152, 0.3115, 0.516], ["Hf", 0.2408, 0.566, 0.7852], ["B", 0.8833, 0.2945, 0.4519], ["O", 0.1061, 0.6072, 0.5836], ["Hf", 0.0437, 0.859, 0.8803], ["Hf", 0.3731, 0.8401, 0.7316], ["Hf", 0.226, 0.1297, 0.9072], ["B", 0.6281, 0.5667, 0.4585], ["O", 0.1142, 0.4956, 0.8944], ["O", 0.8739, 0.4142, 0.891], ["O", 0.0955, 0.5618, 0.4366], ["O", 0.2626, 0.2348, 0.4625], ["O", 0.3282, 0.4668, 0.9443], ["O", 0.9809, 0.4205, 0.5303], ["B", 0.1305, 0.7248, 0.9402], ["O", 0.5347, 0.4836, 0.4577], ["Hf", 0.8308, 0.7142, 0.5042]]}, "definitions": "The barrier for holes is the channel's valence edge less the insulator's, and that for electrons is the insulator's conduction edge less the channel's. By our own rule, the glass's valence edge passes over one filled level for every 20 anions, which in oxides usually puts it 0.2 to 0.7 eV under the highest, and with nitrogen can put it further. Its conduction edge passes over up to as many empty levels that are spread over fewer than ten atoms.", "run_times": ["r²SCAN and HSE06 on the channel's crystal in our DFT code (8 atoms): 15 s on 16 vCPUs (AMD EPYC).", "melt, quench and vibrations of the glass with PET-MAD, 6 runs (110 atoms): 899 to 1,088 s each on 4 vCPUs (Intel Xeon).", "r²SCAN relaxation of the glass in our DFT code, 6 runs (110 atoms): 247 to 1,365 s each on 16 vCPUs (AMD EPYC, Intel Xeon).", "levels of the glass in our DFT code, once with HSE06 and twice with dielectric-dependent PBE0, 6 runs (110 atoms): 320 to 625 s each on 16 vCPUs (AMD EPYC, Intel Xeon).", "melt and quench of the insulator on the channel with PET-MAD, 10 runs (232 atoms): 1,276 to 3,307 s each on 16 vCPUs (AMD EPYC).", "r²SCAN relaxation of the stack in our DFT code, 10 runs (232 atoms): 201 to 681 s each on 16 vCPUs (AMD EPYC, Intel Xeon)."]}